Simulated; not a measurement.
{"formula": "LiSr2Fe2N3", "space_group": "C2/c", "property": "orbital make-up of the electronic states", "method": {"name": "r²SCAN, with Löwdin's projections of the states", "program": "our DFT code", "known_error": "In our tests on 61 crystals, our DFT code and VASP agreed within 0.05 eV on a centre and 1 point on a share nine times in ten, but another choice of orbitals often changes a share by 10 to 60% of itself, and typically moves a centre by 0.1 eV, or by 0.3 for an early metal's d and 0.7 for a metal's p."}, "notes": ["Our DFT code projects the states on free atoms' orbitals, made orthogonal by Löwdin's method, and our own script averages over energy, so counts and shares are approximate.", "A shell's centre is the mean energy of the middle 80% of its filled states, over all its element's atoms, and its marks are the means around their 10% and 90% points. Its count includes its share of the bonds, so a formally empty shell has one too.", "What a shell has below the lowest energy that is counted, as in the 2s bands of N, O and F, is left out, so its count can be short.", "Energies are from the valence-band top, and states are counted down to −12 eV. A shell may have gaps between its marks, so its centre is a mean and needn't be a level. Weight in a distant band can pull a mark far out, and the centre too.", "The shares of the highest filled and the lowest empty state are means over any states that are degenerate with them. Those within 0.3 eV can differ, since a flatter band nearby can outweigh that state.", "The rest of the states lies in shells that aren't named, such as most elements' outer s, or in no orbital, as between the atoms. Most metals' empty p shells aren't projected on, so their neighbours' counts and shares take in part of that weight.", "The empty d shell of Sr is projected on for the shares, and not for the counts.", "The d shell of Sr is wide enough to take in part of the neighbours' states, so its weight in the filled states can be too high.", "The remaining notes are on the crystal's structure and ground state.", "r²SCAN can choose the wrong magnetic order, or give one to a crystal that really has none."], "caution": "The crystal's structure or ground state is in some doubt; see the notes after the results.", "structure": {"cell": {"a": 6.56, "b": 11.387, "c": 6.558, "beta": 93.45}, "sites": [["Li", "4e", 0, 0.1855, 0.25], ["Sr", "8f", 0.2452, 0.0664, 0.901], ["Fe", "8f", 0.1305, 0.2956, 0.6076], ["N", "4e", 0, 0.5878, 0.25], ["N", "8f", 0.1375, 0.1389, 0.5152]], "relaxed_in": "r²SCAN", "starting_structure": "a calculated one from the Materials Project"}, "values": {"filled_shells": {"Fe 3d": {"electrons_per_atom": 6.4, "centre_eV": -3.17, "lower_mark_eV": -5.2, "upper_mark_eV": -1.2}, "N 2p": {"electrons_per_atom": 4.5, "centre_eV": -3.6, "lower_mark_eV": -5.3, "upper_mark_eV": -1.5}}, "shares_within_0.3_eV_of_the_valence_band_top_percent": {"N 2p": 42, "Fe 3d": 35, "Sr 4d": 13, "the rest": 9}, "shares_within_0.3_eV_of_the_conduction_band_bottom_percent": {"Sr 4d": 36, "Fe 3d": 29, "N 2p": 12, "the rest": 24}, "shares_of_the_highest_filled_state_percent": {"N 2p": 45, "Fe 3d": 30, "Sr 4d": 15, "the rest": 10}, "shares_of_the_lowest_empty_state_percent": {"Sr 4d": 40, "Fe 3d": 18, "N 2p": 12, "the rest": 30}}, "ground_state": {"method": "r²SCAN", "program": "our DFT code", "energy_above_hull_meV_per_atom": 0, "magnetic_order": "antiferromagnetic"}, "notes_on_the_results": {"notes": ["The remaining notes are on the crystal's structure and ground state.", "Without a U, the gap in r²SCAN of a compound with moments on an open d shell can be several times too narrow."]}, "run_times": {"this_property": ["Our DFT code, r²SCAN single point with density of states, 2 runs (16 atoms, 5×5×5 k-mesh, 900-point k-mesh for the density of states, spin-polarised): 2.5 min each on 16 vCPUs (AMD EPYC).", "Of these, the runs added for the analysis of the shells (methods run: r²SCAN) used 41 vCPU-minutes.", "Of these, the runs added for the analysis of the band edges (methods run: r²SCAN) used 40 vCPU-minutes.", "A calculation may also rest on runs that weren't added for it."]}}